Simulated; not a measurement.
{"formula": "TiMnPd2", "space_group": "I4/mmm", "property": "magnetic moments under pressure", "method": {"name": "r²SCAN, from cells of slightly less and more volume with the shape and atoms relaxed, at 0 K", "program": "dft", "known_error": "In our tests of r²SCAN on three strongly magnetic metals, the net moment's fall with pressure was within 12% of the measured one in two of them, but three times too small in YFe₂, and in 29 crystals whose d ln m/d ln V was 1 or more, another meta-GGA found no magnetic order in half, and typically differed by a factor of two in the rest."}, "notes": ["The remaining notes are on the crystal's structure and ground state.", "r²SCAN can give a metal moments that are too large, or that the real one lacks, and can choose the wrong order."], "values": {"log_moment_slope_with_log_volume": 0.63, "hydrostatic_bulk_modulus_GPa": 153}, "structure": {"cell": {"a": 4.001, "c": 7.507}, "sites": [["Ti", "2a", 0, 0, 0], ["Mn", "2b", 0, 0, 0.5], ["Pd", "4d", 0, 0.5, 0.25]], "relaxed_in": "r²SCAN", "starting_structure": "a calculated one from the Alexandria database"}, "ground_state": {"method": "r²SCAN", "program": "dft", "energy_above_hull_meV_per_atom": 18, "magnetic_order": "antiferromagnetic"}, "notes_on_the_results": {"notes": ["With 2% less and more volume (steps of 0.02 in ln V), and the shape and atoms relaxed, in the same magnetic order, the pressure changes by +3.20 and −2.91 GPa, which is a bulk modulus of 153 GPa. Each 1% of volume changes a by 0.40% and c by 0.19%.", "The integral of the spin density's size, which is 1.28 μB per atom, changes by −1.26% when squeezed and by +1.27% when stretched, so d ln m/d ln V is 0.63."]}, "run_times": {"this_property": ["r²SCAN relaxation in a fixed cell, 7 runs (8 atoms, 720 k-points, spin-polarised, 1 step): 12 to 14 s each on 16 vCPUs (AMD EPYC), summing to 89 s."]}}